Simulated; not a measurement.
{"formula": "CaAl5", "space_group": "P6/mmm", "property": "plasma frequency and Fermi velocity", "method": {"name": "r²SCAN", "program": "The DFT code and BoltzTraP2 26.3.1", "known_error": "In our tests on 28 metals, its plasma frequencies missed the measured ones by 13% in the median and were mostly too high, most of all in the magnets Fe and FeSn, at 1.7 and 2.6 times the measured."}, "notes": ["BoltzTraP2 interpolated the bands from 896 irreducible k-points. The sums over the Fermi surface are at 300 K, without spin–orbit coupling. The plasma frequency is Drude's, unscreened. All electrons are taken to have one mean free path λ, which isn't calculated. Correlations that make electrons heavier are left out."], "structure": {"cell": {"a": 5.595, "c": 4.358}, "sites": [["Ca", "1a", 0, 0, 0], ["Al", "2c", "1/3", "2/3", 0], ["Al", "3g", 0.5, 0, 0.5]], "relaxed_in": "r²SCAN", "starting_structure": "a calculated one from the Open Quantum Materials Database"}, "values": {"plasma_frequency_eV": 6.59, "rms_fermi_velocity_1e5_m_per_s": 9.4, "resistivity_times_mean_free_path_1e-16_ohm_m2": 11.3, "lowest_plasma_frequency_eV": 6.03, "highest_plasma_frequency_eV": 7.59, "resistivity_times_mean_free_path_along_best_axis_1e-16_ohm_m2": 8.82, "resistivity_times_mean_free_path_along_worst_axis_1e-16_ohm_m2": 13.1}, "ground_state": {"method": "r²SCAN", "program": "dft", "energy_above_hull_meV_per_atom": 41, "magnetic_order": "none"}, "notes_on_the_results": {"notes": ["The plasma frequency is 6.03 eV in the ab plane and 7.59 along c, with a root mean square of 6.59. On their own k-mesh, these sums have 0.37 states per eV and atom at the Fermi level.", "The resistivity times λ is 13.1 × 10⁻¹⁶ Ω m² in the ab plane and 8.82 along c, with a harmonic mean of 11.3."]}, "run_times": {"this_property": ["r²SCAN single point with band energies, 2 runs (6 atoms, 441 k-points): 8 s (bands at 72 k-points) and 9 s (bands at 152 k-points) on 4 vCPUs (Intel Xeon).", "r²SCAN single point with band energies, 5 runs (6 atoms, 441 k-points): from 5 s to 6 s (both of those: bands at 320 k-points) on 16 vCPUs (AMD EPYC), summing to 28 s.", "BoltzTraP2, band interpolation and Boltzmann transport, 4 runs (6 atoms, 5 bands): from 9 s (72 irreducible k-points) to 19 s (896 irreducible k-points) on 4 vCPUs (AMD EPYC), summing to 50 s.", "Together these used 12 vCPU-minutes."]}}